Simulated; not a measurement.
{"property": "capture of carriers at a defect's level", "host": "α-Al₂O₃", "formula": "Al2O3", "space_group": "R-3c", "defect": "Sb on a site of Al", "symbol": "Sb_Al", "level": "(-3/-4)", "method": "Every value is calculated by DFT, and not measured, in our plane-wave PAW DFT code. Each is under its method's name: the screened hybrid HSE06; DD-r²SCAN, which is r²SCAN with a share of 1/ε∞ = 0.322 of unscreened exact exchange; the middle-range hybrid HISS; or plain r²SCAN, whose gap is too narrow. The cell has 190 sites, on r²SCAN's lattice, with one mean-value k-point and smooth cutoffs centred on 510 eV (HSE06 and HISS) and 540 eV (DD-r²SCAN and r²SCAN). Each charge's start came from a search of many sites, shapes and spins in r²SCAN and HSE06. HSE06 relaxed those starts. To find two states that a downhill path joins, one charge's structure is then given the other charge and relaxed. Each method relaxed both states at those spins, and followed each along the line through the minima, with closed shells kept unpolarised. Lower electronic states were searched for at both minima's structures, and not at the other points. The points take a looser SCF tolerance than the default, which moved a test's energy by under 0.2 meV. Where the carrier leaves its orbital on the defect, the difference of the two curves is extended as a straight line. Levels have Kumagai and Oba's correction (Phys. Rev. B 89, 195205), and count from that method's own band edges. The ions beyond the cell are added, as a second vibration that a point charge displaces, to the relaxation energies, Huang–Rhys factors, light, barriers and cross-sections. Cross-sections follow Alkauskas, Yan and Van de Walle (Phys. Rev. B 90, 075202), on each method's anharmonic curves. All take HSE06's electron–phonon coupling with the bands within 26 meV of the edge, uncorrected for the cell's charge, and a point charge's Sommerfeld factor at HSE06's harmonic mean mass. That analysis is by our own code. There is no spin–orbit coupling, dispersion term, vibrational entropy or narrowing of the gap by vibrations.", "lab_check": {"result": "This kind missed most of the marks that were set before it was compared with measurements. Only its levels passed. The figures are HSE06's, mostly for Si, Ge and GaN, and no gate oxide or silicon nitride was checked.", "levels": "Passed in HSE06 and DD-r²SCAN, and missed in the other two. 55 of 57 were found, and missed by 0.13 eV on average (10% of the gap), and by up to 0.67. DD-r²SCAN's missed by 0.13, HISS's by 0.18 and r²SCAN's by 0.28. Differences within a host missed by 0.14 eV, which is 90% of their mean size, though those over 0.2 eV had the right sign in 93% of pairs. The only three in oxides (Ga₂O₃ and ZnO) were all about 0.4 eV too shallow (34 to 71% of their depth). HSE06's gaps of GaN and AlN are 8% too narrow, and the other hybrids' 5 to 16% too wide. Oxides' gaps may be further off.", "relaxation_energies": "Missed. 20 were too large by 0.17 eV on average (53% of the measured mean), as an offset and not a factor, and the other hybrids' were larger still. In GaN about 0.07 eV of that comes from how the measured ones are defined. Changes within a host were good to 28%, and those over 0.1 eV had the right sign in 96% of pairs. Ten phonon energies were 37% too low, largely as they leave out the ions beyond the cell.", "light": "Missed. All 16 energies were too low, by 0.45 eV on average (17%; DD-r²SCAN's missed by 12% and HISS's by 11%) and by up to 1.3 in ZnO, though changes over 0.2 eV within a host all had the right sign. Ten widths in GaN were within 11% on average, but their order was unreliable.", "cross_sections": "Missed badly. 30 of 44 got a value. The 16 that release under three times their relaxation energy were off by a median factor of 10, and by up to 10⁵. The other 14 were off by a median factor of about 6,000, and by up to 10¹⁰ or more, nearly all too low, as were all 7 at attractive centres.", "barriers": "Missed. The cross-sections' own had a value for only 11, which missed by 0.02 eV on average, or as much as their size. Of the 16 classical barriers on the curves, 8 were under 0.1 eV, and the rest were 0.12 to 2.3 eV. So a high barrier or a small cross-section here doesn't show that the real capture is slow."}, "known_error": "A random sample, of 69 levels of 25 defects, was repeated in HSE06 in a cell about twice as large, at one k-point. In gaps over 2 eV the levels moved by 0.3% of the gap on average, the relaxation energies by 1.5% of their mean and the barriers by 5% of theirs. In narrower gaps those were 1.3%, 7% and 27%, the last mostly in a few cases. Cross-sections typically moved under twofold, but at worst by over 10⁵ (in Ge). By the later, fuller set of those repeats, about one in nine distances between the minima, and one in seven Huang–Rhys factors, moved by 10% or more. Searching 26 crossings in all coordinates changed their barriers by about 20% of their mean, and lowered 5 by over 0.1 eV. In a small cell, VASP's HSE06 repeated 172 sums of the two relaxation energies to 0.3% of their mean in the wider gaps, and to 0.5% in the narrower. In one more it ended in another electronic state, and was 55% higher. A barrier that rests on an extended curve is rough. Searching 47 defects again, with three times the random moves, found a state that was over 0.1 eV lower at 5 of their 154 stable charges (3%), all in oxides.", "definitions": "Q is the mass-weighted distance along the straight line from the higher charge's minimum (x = 0) to the lower's (x = 1). A charge's relaxation energy is its energy at the other's structure above its own minimum. Its phonon energy is from the cell's curvature along Q about that minimum, and its Huang–Rhys factor counts the phonons in its relaxation. A barrier on the curves is the least classical energy at which the two states meet, with the carrier at its band's edge. Tunnelling or a crossing off the line can make a real activation energy far lower, and a repulsive centre's field adds to it. Marcus's is (released − λ)²/4λ, for the mean relaxation energy λ, where the two are within twofold. A capture is inverted if it releases more than the final charge's relaxation energy. Light's energies are vertical ones, between the level and that band's edge. They're given where they lie in the gap and both charges keep the carrier on the defect, and don't show that it glows. A width is at half height, for a Gaussian. It takes one vibration along the line for all those in the cell, and so is narrower than they would give wherever soft and stiff ones both take part. A cross-section is for direct capture by many phonons alone, into one final structure, and is the coefficient over √(3kT/m), with the density-of-states mass. It leaves out capture through excited or hydrogen-like states, other vibrations, Auger capture and light, so a real one can be far larger. The carrier is taken to be in its band, though many oxides trap holes by themselves. A host's atom between the sites, with an empty site beside it, has sometimes just swung aside by about 1 Å, with its bonds whole. A small v is a vacancy.", "notes_with_values_in_HSE06_unless_they_name_another_method": ["Some of these results are doubtful; see the notes after them."], "band_gap_eV": {"HSE06": 8.11, "DD-r²SCAN": 10.15, "HISS": 9.45, "r²SCAN": 7.15}, "level_above_valence_band_eV": {"HSE06": 7.22, "DD-r²SCAN": 8.23, "HISS": 7.88, "r²SCAN": 6.53}, "distance_between_the_minima_u½Å": {"HSE06": 3.85, "DD-r²SCAN": 3.45, "HISS": 3.55, "r²SCAN": 3.88}, "longest_move_of_an_atom_Å": {"HSE06": 0.35, "DD-r²SCAN": 0.28, "HISS": 0.3, "r²SCAN": 0.36}, "part_of_each_relaxation_energy_from_ions_beyond_the_cell_eV": 0.39, "states": [{"charge": -3, "net_spin_μB": 1, "structure_in_HSE06": "One Sb lies 0.86 Å from a 6-fold site of Al, with 4 O at 2.08 to 2.59 Å and 2 Al at 2.64 to 2.67 Å. One O lies between the sites, with 3 Al at 1.79 to 2.15 Å, 1 Sb at 2.08 Å and 2 O at 2.18 to 2.33 Å. A 4-fold site of O is empty, 1.21 Å from the Sb and 1.27 Å from the O. Those two atoms are 2.08 Å apart.", "relaxation_energy_eV": {"HSE06": 1.47, "DD-r²SCAN": 1.47, "HISS": 1.5, "r²SCAN": 1.45}, "phonon_energy_meV": {"HSE06": 26, "DD-r²SCAN": 29, "HISS": 28, "r²SCAN": 26}, "Huang_Rhys_factor": {"HSE06": 45.0, "DD-r²SCAN": 41.0, "HISS": 43.0, "r²SCAN": 44.0}}, {"charge": -4, "net_spin_μB": 0, "structure_in_HSE06": "One Sb lies about midway between a 4-fold site of O and a 6-fold site of Al, both empty, with 3 O at 2.07 to 2.57 Å and 3 Al at 2.49 to 2.61 Å. One O lies between the sites, with 2 Al at 1.73 to 1.78 Å, 1 Sb at 2.07 Å and 2 O at 2.25 to 2.26 Å. Those two atoms are 2.07 Å apart.", "relaxation_energy_eV": {"HSE06": 1.48, "DD-r²SCAN": 1.55, "HISS": 1.57, "r²SCAN": 1.45}, "phonon_energy_meV": {"HSE06": 26, "DD-r²SCAN": 29, "HISS": 29, "r²SCAN": 26}, "Huang_Rhys_factor": {"HSE06": 45.0, "DD-r²SCAN": 43.0, "HISS": 44.0, "r²SCAN": 44.0}}], "electron_capture": {"reaction": "Sb_Al(-3) + e⁻ → Sb_Al(-4)", "centre": "repulsive", "energy_released_eV": {"HSE06": 0.89, "DD-r²SCAN": 1.92, "HISS": 1.57, "r²SCAN": 0.62}, "barrier_on_the_curves_eV": {"HSE06": 0.07, "DD-r²SCAN": 0.02, "HISS": 0.0}, "Marcus's_barrier_eV": {"HSE06": 0.06, "DD-r²SCAN": 0.03, "HISS": 0.0, "r²SCAN": 0.12}, "emitted_light_eV": {"DD-r²SCAN": 0.37}, "absorbed_light_that_frees_the_carrier_eV": {"HSE06": 2.36, "DD-r²SCAN": 3.39, "HISS": 3.07, "r²SCAN": 2.07}, "doubts_on_the_cross_section": "In DD-r²SCAN the curves cross close to the minimum at which the coupling was taken, where a coupling that is linear in the move vanishes, so the cross-section may be off tenfold or more, mostly by being too small. With the coupling at Sb_Al(-4) instead, HSE06 gives 5.1e-22 cm², though that coupling may be another orbital's. A point charge overstates the repulsion of so heavy or weakly screened a carrier.", "direct_multiphonon_cross_section_at_300_K_cm²": {"HSE06": 2.7e-23, "DD-r²SCAN": 3e-23, "r²SCAN": 6.6e-24}, "its_range_among_the_hybrids_in_decades": 0.0, "in_HSE06": {"coupling_eV_per_u½Å": 0.0068, "coupling_taken_at": "Sb_Al(-3)", "Sommerfeld_factor_at_300_K": 7.3e-06, "coefficient_at_300_K_cm³_per_s": 5e-16, "cross_section_cm²": {"150 K": "under 1e-24", "450 K": 2.3e-22}, "its_activation_energy_near_300_K_eV": 0.15}}, "hole_capture": {"reaction": "Sb_Al(-4) + h⁺ → Sb_Al(-3)", "centre": "attractive", "energy_released_eV": {"HSE06": 7.22, "DD-r²SCAN": 8.23, "HISS": 7.88, "r²SCAN": 6.53}, "barrier_rests_on_an_extended_curve_in": "HSE06, DD-r²SCAN, HISS and r²SCAN", "barrier_on_the_curves_eV": {"HSE06": "over 2.5", "DD-r²SCAN": "over 2.5", "HISS": "over 2.5", "r²SCAN": "over 2.5"}, "Marcus's_barrier_eV": {"HSE06": "over 2.5", "DD-r²SCAN": "over 2.5", "HISS": "over 2.5", "r²SCAN": "over 2.5"}, "emitted_light_eV": {"HSE06": 5.76, "DD-r²SCAN": 6.76, "HISS": 6.38, "r²SCAN": 5.08}, "absorbed_light_that_frees_the_carrier_eV": {"DD-r²SCAN": 9.78, "HISS": 9.44}, "doubts_on_the_cross_section": "In HSE06 the capture releases over three times its relaxation energy, where one vibration gives far too little, and other routes usually take over. An attractive centre often captures much faster through its hydrogen-like states.", "direct_multiphonon_cross_section_at_300_K_cm²": {"HSE06": "under 1e-24", "DD-r²SCAN": "under 1e-24", "HISS": "under 1e-24", "r²SCAN": "under 1e-24"}, "in_HSE06": {"coupling_eV_per_u½Å": 0.0014, "coupling_taken_at": "Sb_Al(-3)", "Sommerfeld_factor_at_300_K": 61.0}}, "agreement_between_methods": {"the_level_lies": {"in the gap's upper half": "HSE06, DD-r²SCAN, HISS and r²SCAN"}, "the_lower_barrier_on_the_curves_is": {"the electron's": "HSE06, DD-r²SCAN, HISS and r²SCAN"}, "the_electron's_capture_is": {"not inverted": "HSE06 and r²SCAN", "inverted": "DD-r²SCAN and HISS"}, "the_hole's_capture_is": {"inverted": "HSE06, DD-r²SCAN, HISS and r²SCAN"}, "range_of_λ_among_the_hybrids_as_percent_of_its_mean": 4}, "atoms_in_HSE06": {"orbital_that_takes_the_carrier": "By Löwdin's projections at x = 0.5 and one k-point, which can make like atoms differ, it has 52% on Sb1 (mostly p), 9% on O6 (mostly p), 7% on Al4 (mostly p), 5% on O1 (mostly p) and 5% on O8 (mostly p), and 1% on the half of the atoms that is furthest from the defect.", "bonds_and_near_distances_that_change_most_Å_from_-3_to_-4": ["Al4–O1 2.147 → 2.608", "O5–Al4 1.959 → 2.147", "O3–Sb1 2.205 → 2.370", "O7–Al3 2.006 → 2.134", "O7–Al4 2.230 → 2.113", "Al2–O1 1.892 → 1.784"], "columns": "atom | place at x = 0, in Å from the defect's middle | move to x = 1, in Å | moments at x = 0 and 1, in μB | Bader charges likewise", "nearest_atoms": ["Sb1 | 0.24 1.01 0.19 | -0.07 -0.23 -0.02 | 0.45 0.00 | 0.15 -0.54", "O1 | 0.08 -0.95 -0.49 | 0.27 -0.22 -0.01 | 0.06 0.00 | -1.64 -1.62", "Al1 | 0.64 -1.58 1.09 | 0.06 0.00 0.06 | 0.04 0.00 | 2.57 2.55", "Al2 | 0.51 -1.34 -2.29 | 0.02 -0.02 0.03 | 0.00 0.00 | 2.58 2.58", "Al3 | -1.78 0.02 1.62 | 0.02 -0.10 0.00 | 0.01 0.00 | 2.48 2.48", "Al4 | -1.80 -0.09 -1.08 | -0.04 0.19 -0.05 | 0.06 0.00 | 2.55 2.50", "O2 | -1.29 -1.62 -2.05 | 0.00 0.10 0.04 | 0.00 0.00 | -1.73 -1.73", "O3 | -0.36 3.12 0.39 | 0.03 -0.03 -0.01 | 0.02 0.00 | -1.68 -1.70", "O4 | -0.18 -3.11 0.36 | -0.03 -0.04 0.07 | 0.00 0.00 | -1.73 -1.73", "O5 | -2.51 -1.31 0.27 | -0.03 -0.01 0.04 | 0.00 0.00 | -1.75 -1.75", "O6 | -1.01 1.24 -2.07 | -0.07 0.07 -0.16 | 0.10 0.00 | -1.70 -1.73", "O7 | -2.70 1.32 0.39 | -0.02 0.02 -0.05 | 0.03 0.00 | -1.75 -1.75", "O8 | 1.42 -0.20 2.54 | 0.08 -0.04 0.10 | 0.07 0.00 | -1.74 -1.75"]}, "curves_in_HSE06": {"columns": "x | Q in u½Å | the cell's energy in eV above its own minimum, of Sb_Al(-3) | of Sb_Al(-4). Brackets mark a point that the curve leaves out, as one charge's electrons are changing their state there or before it, and a dash one that wasn't obtained.", "points": ["-1.20 | -4.63 | 2.653 | (5.158)", "-0.94 | -3.62 | 1.449 | (3.899)", "-0.66 | -2.54 | 0.642 | 2.856", "-0.35 | -1.35 | 0.162 | 1.915", "0.00 | 0.00 | 0.000 | 1.088", "0.25 | 0.96 | 0.072 | 0.634", "0.50 | 1.92 | 0.281 | 0.292", "0.75 | 2.88 | 0.622 | 0.076", "1.00 | 3.85 | (1.073) | 0.000", "1.34 | 5.17 | (1.685) | 0.151", "1.68 | 6.47 | – | 0.607", "2.03 | 7.81 | – | 1.402", "2.40 | 9.22 | – | 2.599"]}, "host_crystal": {"primitive_cell_Å": ["-4.7596 0.0000 0.0000", "2.3798 -4.1219 0.0000", "-2.3798 1.3740 4.3321"], "supercell_matrix": [[-2, -3, -1], [0, 2, -1], [3, 0, -1]], "nearest_image_Å": 12.7, "means_over_directions_in_r²SCAN": {"optical_permittivity": 3.1, "static_permittivity": 10.1, "mean_longitudinal_optical_phonon_meV": 108}, "masses_of_one_band_and_valley_in_HSE06": {"electron": {"density_of_states": 0.38, "harmonic_mean": 0.38}, "hole": {"density_of_states": 2.1, "harmonic_mean": 0.9}}}, "notes_on_the_results": {"notes_with_values_in_HSE06_unless_they_name_another_method": ["This Sb_Al(-3) lies 0.17 eV above the lowest that was found at that charge, and so is metastable. The level between the two charges' lowest states is at 7.39 eV from the valence band's edge.", "Sb_Al(-3) is never the lowest charge (a negative U), by at least 0.40 eV: -2 and -4 are equal at 7.79 eV from the valence band's edge.", "In HSE06, DD-r²SCAN, HISS and r²SCAN the charge correction of Sb_Al(-4) is large or fits poorly, so the level is less sure.", "In HSE06, DD-r²SCAN, HISS and r²SCAN the carrier changes its orbital on the defect between the minima. The curves keep to one orbital, so barriers beyond that change are less sure."]}, "run_times": ["HSE06 relaxation and search for lower electronic states in our DFT code, 4 runs (190 atoms): 19 to 30 s each on one H200.", "HSE06 in our DFT code: both charges' relaxations, the points of both curves, and the searches for lower electronic states (190 atoms): 130 s on one H200.", "HSE06 relaxation of the perfect supercell, and band edges in the primitive cell, in our DFT code (190 atoms): 22 s on one H200.", "HSE06 electron–phonon couplings with the band edges in our DFT code (190 atoms): 118 s on one H200.", "DD-r²SCAN in our DFT code: both charges' relaxations, the points of both curves, and the searches for lower electronic states (190 atoms): 232 s on one H200.", "DD-r²SCAN relaxation of the perfect supercell, and band edges in the primitive cell, in our DFT code (190 atoms): 14 s on one H200.", "HISS in our DFT code: both charges' relaxations, the points of both curves, and the searches for lower electronic states (190 atoms): 184 s on one H200.", "HISS relaxation of the perfect supercell, and band edges in the primitive cell, in our DFT code (190 atoms): 28 s on one H200.", "r²SCAN in our DFT code: both charges' relaxations, the points of both curves, and the searches for lower electronic states (190 atoms): 498 s on 32 vCPUs (AMD EPYC).", "r²SCAN relaxation of the perfect supercell, and band edges in the primitive cell, in our DFT code (190 atoms): 12 s on 32 vCPUs (AMD EPYC)."]}